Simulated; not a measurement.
{"formula": "TiBr3", "space_group": "P-1", "property": "dielectric response", "method": {"name": "r²SCAN+U+rVV10 (U = 1.4 eV on Ti) finite displacements for the vibrations and the Born charges, by forces and Berry phases, and HSE06 perturbation theory for the electronic permittivity, at 0 K, in its magnetic order", "program": "dft", "known_error": "In our tests of this method on magnetic insulators in which HSE06 gave a value, most of them with a U, the electronic permittivity was typically 5% from the measured one (12 crystals, whose mean errors reached 10%), and the static one typically 7% (15, many measured at room temperature, whose mean errors reached 21%), but no tested crystal was made of layers or chains."}, "notes": ["Perturbation theory here doesn't take r²SCAN with spin, so the electronic permittivity is HSE06's, on the same structure.", "The indices and the reflectance, at normal incidence, hold well below the gap and above the vibrations, and the polarisability is by Clausius and Mossotti's relation. A single permittivity is a mean over directions, and the single index and the reflectance follow from the mean electronic permittivity. The principal indices are listed lowest first, and the birefringence is their spread.", "Tensors have x along a and y in the plane of a and b, and a Born tensor is that of the atom at its site's listed position, with a row for each direction of the field. An element's sites are numbered in the structure's order.", "The listed frequencies are harmonic, at Γ and transverse, with each degenerate set given once. Stability away from Γ wasn't calculated.", "The remaining notes are on the crystal's structure and ground state.", "In our tests on five chlorides and bromides, the gap in r²SCAN with a U was up to 1.5 eV too narrow.", "r²SCAN+U+rVV10 can choose the wrong magnetic order, or give one to a crystal that really has none.", "A U can give moments to a compound with one d electron that really has none, as it does the metal SrVO₃, and VO₂, whose ions really pair.", "With a U, an order of the d orbitals can distort a crystal far more than it really does."], "caution": "The crystal's structure or ground state is in some doubt; see the notes after the results.", "values": {"static_permittivity": 6.75, "electronic_permittivity": 4.06, "ionic_permittivity": 2.7, "refractive_index": 2.01, "principal_refractive_indices": [1.872, 2.054, 2.111], "birefringence": 0.239, "reflectance_below_the_gap": 0.113, "electronic_polarisability_Å3_per_formula_unit": 13.8, "static_permittivity_tensor": [[8.88, 0, -0.61], [0, 7.28, 0.01], [-0.61, 0.01, 4.11]], "electronic_permittivity_tensor": [[4.42, 0, -0.18], [0, 4.22, 0], [-0.18, 0, 3.54]], "born_charges_e": [{"site": "Ti", "mean": 3.2, "tensor": [[4.08, -0.01, -0.48], [0, 3.43, 0], [-0.42, 0.01, 2.07]]}, {"site": "Br1", "mean": -1.07, "tensor": [[-1.69, 0.47, 0.38], [0.55, -0.84, 0.15], [0.36, 0.19, -0.69]]}, {"site": "Br2", "mean": -1.04, "tensor": [[-0.71, 0.01, -0.27], [0, -1.74, 0], [-0.27, 0, -0.67]]}, {"site": "Br3", "mean": -1.08, "tensor": [[-1.68, -0.48, 0.37], [-0.56, -0.85, -0.15], [0.33, -0.2, -0.7]]}], "infrared_active_frequencies_cm-1": [73, 95, 96, 139, 147, 179, 220, 226, 297], "permittivity_that_each_adds": [0.0, 0.15, 0.18, 0.12, 0.04, 0.07, 0.84, 1.05, 0.24], "other_optical_frequencies_cm-1": [60, 65, 89, 100, 125, 130, 131, 138, 175, 207, 264, 273], "highest_polar_longitudinal_frequency_cm-1": 332}, "structure": {"cell": {"a": 6.449, "b": 6.59, "c": 7.203, "alpha": 90.98, "beta": 116.03, "gamma": 119.29}, "sites": [["Ti", "2i", 0.1632, 0.3258, 0.0007], ["Br", "2i", 0.014, 0.4308, 0.2409], ["Br", "2i", 0.3105, 0.0794, 0.2406], ["Br", "2i", 0.3351, 0.2698, 0.7589]], "relaxed_in": "r²SCAN+U+rVV10 (U = 1.4 eV on Ti)", "starting_structure": "a measured one from the Crystallography Open Database"}, "ground_state": {"method": "r²SCAN+U+rVV10", "program": "dft", "energy_above_hull_meV_per_atom": 0, "magnetic_order": "ferromagnetic", "kind_of_order_is_decided_in_this_method": false}, "notes_on_the_results": {"notes": ["Light that passes straight through the layers has indices of 2.054 and 2.100, which differ by 0.046.", "For a field straight across the layers the static permittivity is 4.11. Of the 2.70 that the ions add to the mean permittivity, 1.05 comes from the vibration at 226 cm⁻¹ (kinetic energy 72% Ti and 28% Br), 0.84 from that at 220 cm⁻¹ (74% Ti and 26% Br) and 0.24 from that at 297 cm⁻¹ (80% Ti and 20% Br). The lowest vibration that adds 0.1 or more is at 95 cm⁻¹ (92% Br), and adds 0.15. The polar vibrations' mean frequency, weighted by what each adds and taken over inverse squares, is 175 cm⁻¹.", "The lowest optical vibration's kinetic energy is 100% Br, and the highest one's 80% Ti and 20% Br.", "The structure's symmetry forbids piezoelectricity.", "For comparison, the crystal was relaxed again and calculated wholly in PBEsol, with a U of 4 eV on Ti, without dispersion forces. Its volume there is 6.5% larger. Its gap on the k-mesh is then 2.42 eV. That gives a mean electronic permittivity of 3.99 and a static one of 6.12, with the lowest vibration at 52 cm⁻¹. That relaxation, and any run in PBEsol with phonons or Berry phases, count in this record's times, but not in its values.", "The remaining notes are on the crystal's structure and ground state.", "The crystal's relaxation began in space group R-3 with 8 atoms in the primitive cell, and didn't keep that symmetry.", "The magnetic order is undecided, since the lowest states are too close to rank with confidence.", "The gap depends on the order: in r²SCAN+U+rVV10 and on the same k-points, another state, with opposed spins and no net moment, has a gap that is 0.09 eV wider."]}, "run_times": {"this_property": ["r²SCAN+U+rVV10 finite-difference Γ-point phonons with their ground state (8 atoms, 80 k-points, spin-polarised): 22 min on 16 vCPUs (Intel Xeon).", "r²SCAN+U+rVV10 single point with Berry-phase polarisation, 25 runs (8 atoms, 100 k-points, spin-polarised): 16 to 42 s each on 16 vCPUs (Intel Xeon), summing to 12 min.", "HSE06 single point (8 atoms, 3×3×3 k-mesh, spin-polarised): 6.0 min on 16 vCPUs (Intel Xeon).", "HSE06 DFPT permittivity and Born charges with their ground state (8 atoms, 3×3×3 k-mesh, 4×4×4 k-mesh for the field's response in a reduced basis, 6×6×6 k-mesh for the sum of the electric susceptibility, 2×2×2 k-mesh for the exact exchange in that response, spin-polarised): 77 min on 32 vCPUs (Intel Xeon).", "PBEsol+U single point, 4 runs (8 atoms, spin-polarised): from 5 s (3×3×3 k-mesh, light settings) to 18 s (48 k-points) on 4 vCPUs (Intel Xeon), summing to 46 s.", "PBEsol+U search for the lowest filling of the orbitals, 2 runs (8 atoms, 12 k-points, spin-polarised, light settings): 10 to 33 s each on 4 vCPUs (Intel Xeon).", "PBEsol+U relaxation, 2 runs (8 atoms, spin-polarised): 24 s (48 k-points, 8 steps) and 36 s (180 k-points, 4 steps) on 16 vCPUs (Intel Xeon).", "PBEsol+U single point with band energies, 3 runs (8 atoms, 180 k-points, spin-polarised): from 20 s (bands at 60 k-points) to 28 s (bands at 185 k-points) on 16 vCPUs (Intel Xeon), summing to 73 s.", "PBEsol+U DFPT Γ-point phonons, permittivity and Born charges with their ground state (8 atoms, 4×4×4 k-mesh, 4×4×4 k-mesh for the field's response in a reduced basis, 6×6×6 k-mesh for the sum of the electric susceptibility, spin-polarised): 4.8 min on 16 vCPUs (Intel Xeon).", "Together these used 54 vCPU-hours."]}}